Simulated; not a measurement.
{"formula": "Hf4ZnGa11", "space_group": "P4mm", "property": "relaxed structure and formation energy", "method": {"name": "r²SCAN", "program": "dft", "known_error": "On alloys and other crystals with few anions or none in our tests, it missed measured formation enthalpies by 0.05 eV per atom and volumes by 1.5% on average. Its competing phases and elements may have used any of our builds. Put on one zero, their energies agreed within 0.13 meV per atom in nine of ten, but about one magnetic run in fifty ended in another state."}, "notes": ["A learned potential took the relaxation's first steps, and DFT finished it. No distortion of lower symmetry was looked for, except any that an order of spins or orbitals brings, so the crystal may be unstable against one.", "The values with spin–orbit coupling rest on a further run, with no atom moved. All the others leave it out.", "The hull is built from a list of measured and predicted phases of these elements, in the same method. Most of those were relaxed by a learned potential and then loosely by DFT, which in a few left the potential's cell as it was.", "In our tests the cohesive energies of 22 transition metals missed by 0.4 eV per atom on average, and a compound carries its elements' errors in proportion.", "The states at the Fermi level are averaged over about 0.1 eV.", "A label such as Hf1 counts that element's sites, in the structure's order.", "The formation energy is relative to hcp Hf, hcp Zn and α-Ga.", "Our list of phases has no other structure of this formula, so none was compared.", "The relaxed crystal is itself among the listed phases, one from the Materials Project."], "structure": {"cell": {"a": 3.931, "c": 17.22}, "sites": [["Hf", "1a", 0, 0, 0], ["Hf", "1a", 0, 0, 0.2375], ["Hf", "1b", 0.5, 0.5, 0.5018], ["Hf", "1b", 0.5, 0.5, 0.7364], ["Zn", "1a", 0, 0, 0.741], ["Ga", "1a", 0, 0, 0.499], ["Ga", "1b", 0.5, 0.5, 0.2397], ["Ga", "1b", 0.5, 0.5, 0.9885], ["Ga", "2c", 0.5, 0, 0.1177], ["Ga", "2c", 0.5, 0, 0.3695], ["Ga", "2c", 0.5, 0, 0.6217], ["Ga", "2c", 0.5, 0, 0.8633]], "relaxed_in": "r²SCAN", "before_relaxation": {"source": "a calculated one from the Materials Project", "space_group": "P4mm", "cell": {"a": 3.965, "c": 17.43}, "sites": [["Hf", "1a", 0, 0, 0], ["Hf", "1a", 0, 0, 0.2378], ["Hf", "1b", 0.5, 0.5, 0.5005], ["Hf", "1b", 0.5, 0.5, 0.7364], ["Zn", "1a", 0, 0, 0.7459], ["Ga", "1a", 0, 0, 0.4949], ["Ga", "1b", 0.5, 0.5, 0.2433], ["Ga", "1b", 0.5, 0.5, 0.9894], ["Ga", "2c", 0.5, 0, 0.1184], ["Ga", "2c", 0.5, 0, 0.3685], ["Ga", "2c", 0.5, 0, 0.6208], ["Ga", "2c", 0.5, 0, 0.8646]]}}, "values": {"formation_energy_eV_per_atom": -0.402, "energy_above_hull_meV_per_atom": 13, "cohesive_energy_eV_per_atom": 4.04, "band_gap_eV": 0.0, "states_at_fermi_level_per_eV_per_atom": 0.22, "unenhanced_sommerfeld_coefficient_mJ_per_K2_per_mol_of_atoms": 0.51, "density_g_per_cm3": 9.65, "volume_Å3_per_atom": 16.63, "magnetic_order": "none", "formation_energy_with_spin_orbit_eV_per_atom": -0.401, "band_gap_with_spin_orbit_eV": 0.0, "states_at_fermi_level_with_spin_orbit_per_eV_per_atom": 0.22, "dimensions_of_bonding": 3, "is_polar": true, "nearest_neighbours_Å": {"Ga–Ga": 2.78, "Hf–Ga": 2.78, "Hf–Zn": 2.78}, "neighbours": {"Hf1, Hf2 and Hf3": "12 Ga at 2.78 to 3.07 Å [cuboctahedron]", "Hf4": "4 Zn at 2.78 Å and 8 Ga (4 at 2.79 and 4 at 2.94 Å) [cuboctahedron]", "Zn": "4 Hf at 2.78 Å and 8 Ga (4 at 2.84 and 4 at 2.88 Å) [cuboctahedron]", "Ga1, Ga2 and Ga3": "4 Hf at 2.78 to 2.79 Å and 8 Ga at 2.88 to 2.98 Å [cuboctahedron]", "Ga4": "8 Ga (4 at 2.78, 2 at 2.88 and 2 at 2.97 Å) and 4 Hf (2 at 2.82 and 2 at 2.85 Å) [cuboctahedron]", "Ga5": "8 Ga (4 at 2.78, 2 at 2.97 and 2 at 2.98 Å) and 4 Hf at 3.01 Å [cuboctahedron]", "Ga6 and Ga7": "6 Ga at 2.78 to 2.92 Å, 4 Hf at 2.79 to 3.07 Å and 2 Zn at 2.84 to 2.88 Å [cuboctahedron]"}, "shortest_distances_of_other_pairs_Å": {"Hf–Hf": 3.93, "Zn–Zn": 3.93}, "lowest_mixture_of_other_formulas": [{"formula": "HfGa3", "space_group": "I4/mmm", "share_of_atoms": 0.75, "formation_energy_eV_per_atom": -0.412, "structure_is_from": "the Materials Project"}, {"formula": "HfZnGa2", "space_group": "P4/mmm", "share_of_atoms": 0.25, "formation_energy_eV_per_atom": -0.422, "structure_is_by_analogy": true}], "energy_above_that_mixture_meV_per_atom": 13}, "notes_on_the_results": {"notes": ["No lower state came from starting with parallel spins."]}, "run_times": {"relaxation_and_ground_state": ["The learned potential PET-MAD, first guess at the structure, which DFT may not use (16 atoms): 14 s on 4 vCPUs (Intel Xeon).", "r²SCAN single point, 5 runs (16 atoms): from 26 s (128 k-points, light settings) to 1.7 min (128 k-points, spin-polarised, light settings) on 4 vCPUs, summing to 5.0 min.", "r²SCAN relaxation (16 atoms, 196 k-points, 6 steps): 2.5 min on 4 vCPUs (AMD EPYC 7R32).", "r²SCAN single point with band energies (16 atoms, 196 k-points, bands at 111 k-points): 2.4 min on 4 vCPUs (Intel Xeon Platinum 8488C).", "r²SCAN single point with density of states (16 atoms, 98 k-points, 784-point k-mesh for the density of states): 1.9 min on 4 vCPUs (Intel Xeon).", "r²SCAN+SOC single point with density of states (16 atoms, 98 k-points, 784-point k-mesh for the density of states): 6.6 min on 4 vCPUs (Intel Xeon).", "Together these used 74 vCPU-minutes."]}}